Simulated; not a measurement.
{"what": "The least recoil energy that knocks HfBr off a surface, as in sputtering and in the ion step of plasma atomic layer etching", "surface": "amorphous HfO₂ with 6.7 OH per nm², then modified (OH replaced by Br: 4 in the cell, or 3.3 per nm²)", "kick": "It's given to the group HfBr, led by its Hf, with ligands that it shared with its neighbours, along the outward normal. All its atoms get the same velocity, whereas a real collision usually hits one. Of a recoil of the Hf alone, only 69% would be the motion of the group as a whole, so its threshold could be quite different.", "series": "Other records change the material, its ending, the modifier, its coverage, the kicked atoms or the angle.", "method": "Born–Oppenheimer molecular dynamics in plane-wave PAW DFT, with r²SCAN in VASP, a cutoff of 400 eV and no dipole correction. It has Γ alone, Gaussian smearing of 0.08 eV, whose free energy it follows, and the PAW files Br, H, Hf_pv and O.", "search": "The kicked atoms are given one common velocity, and the rest start still, at 0 K. Velocity Verlet moves them on VASP's forces, with no thermostat and a time step that keeps each move under about 0.1 Å. As bonds stretch, the electrons are solved again from spin-polarised starts, and a lower state is taken. A trial near the threshold then goes back to about where that state became the lower. The energy that it still gains is added to the outward motion of the kicked atoms and their ligands. A trial ends once the leading atom has turned back, or has come clear, with whatever it carries, by 2.5 Å more than the covalent radii's sum and at least 4 Å, or by 0.8 Å less once it's over the whole slab and pulled by under 0.2 eV/Å. One that does neither in 1.6 ps or 700 steps, or that nears the slab's next image, counts as not leaving. One that is clear counts as leaving if it has energy to spare. That is its kinetic energy along the normal, less the binding that remains and the numerical drift of the total energy, of which a hot molecule, or one with atoms that weren't kicked, is charged only its rise's share. The binding comes from the slab and the fragment calculated apart, each neutral and as it stands. Kicks are tried until one that takes it off and one that doesn't lie within 6%. That assumes that a stronger kick never does less, which can fail where the atom runs into others or can take them with it. Where that seemed likely, a weaker kick was tried too.", "limits": "This is one site and one direction, and counts only the first flight. What leaves is taken to be neutral, and the electrons stay in their lowest state that was found. Their total spin is free to change, which a real flight may be too quick for, and would then cost more. There are no vibrations, which would spread the threshold, and no spin–orbit coupling, which would lower it for a heavy open-shell atom. It isn't the ion energy at which sputtering begins, since an ion passes on only part of its energy, and that has to be turned outwards.", "check_against_measurements": "Three thresholds in r²SCAN were checked against electron-beam damage. A threshold's largest part is the energy to free an atom, which was checked by 24 elements' cohesive energies, without zero-point or spin–orbit terms. In r²SCAN those are a mean of 0.36 eV (6%) off, and the differences between elements 0.51 eV (25%), of which 94% have the right sign. The three thresholds meet the marks that were set beforehand, and those differences miss theirs, of 20%. Neither check has a surface of this sort, so it's unchecked.", "slab": "Hf₂₈Br₄H₁₀O₅₉, over 119 Å². The slab was cut from a glass that the learned potential PET-MAD-S 1.6 quenched from the melt, and that r²SCAN+rVV10 relaxed to zero stress. Its lower part is held, and carries three split water molecules. That potential placed the water, and annealed the slab, and r²SCAN+rVV10 then chose among several forms. Of the surface before its modification: This is one patch of 1.2 nm² of one glass, whose sites differ from each other and from other patches'. The modified layer is the lowest, in r²SCAN+rVV10 in our DFT code, of those that learned potentials proposed after 5,157 trial structures. A plasma leaves a layer that is less ordered, and often thicker. Its lattice is r²SCAN+rVV10's, from our DFT code. Its free atoms were relaxed in r²SCAN in VASP, to a largest force of 0.03 eV/Å.", "threshold_in_r²SCAN": {"eV": 14.8, "between_eV": [14.41, 15.2], "found": "as the middle of those two kicks, to within 2.7%", "the_Hf_leaves_just_above_it_as": "HfBr₂(OH)₂"}, "the_kicked_atoms": {"about": "In r²SCAN, before the kick. Bonds are judged by distance, up to 1.25 times the covalent radii's sum, but none is counted between a compound's cations, and only one for an H on a non-metal. Bader's charges scatter by about 0.1 e between like atoms.", "kicked_mass_Da": 258.4, "depth_of_the_Hf_under_the_highest_atom_Å": 3.55, "bonds_to_the_rest_Å": {"Hf–O": [1.94, 1.99, 2.08, 2.13, 2.37], "Hf–Br": [3.1], "Br–Hf": [2.87]}, "bonds_within_the_group_Å": {"Hf–Br": [2.81]}, "in_the_way": "Going straight, a kicked Hf would pass 1.88 Å from O 80. They're 2.13 Å apart at rest, and their covalent radii sum to 2.41. That atom is carried off too.", "Bader_charges_e": {"the_kicked_Hf": 2.56, "the_whole_group": 1.89, "mean_of_the_atoms_that_hold_it": {"Br": -0.65, "Hf": 2.6, "O": -1.31}}, "the_slab's_gap_on_these_k_points_eV": 3.97}, "frozen_removal_energy": {"about": "The energy to take the kicked atoms far away with every atom frozen, theirs and the slab's, as single points on the r²SCAN structure. The slab and the free atoms are each neutral, and each the lowest that a few starting spins led to. The other methods start from r²SCAN's electronic states, and only rVV10 has long-range dispersion. Nothing relaxes, so it's more than a desorption energy.", "eV": {"r²SCAN": 20.76, "r²SCAN+rVV10": 21.24, "PBEsol": 20.61, "RPBE": 18.03, "HSE06": 20.82}, "the_methods": "agree that it costs energy", "spread_eV": 3.21, "spread_%_of_r²SCAN's": 15.5, "moments_in_r²SCAN_μB": {"free HfBr": 1, "the slab that is left": 3.0}}, "trials_in_r²SCAN": [{"kick_eV": 12.25, "outcome": "the Hf turned back", "after_fs": 444, "steps_calculated": 296, "highest_rise_of_the_group's_centre_Å": 3.42, "drift_of_the_total_energy_%_of_the_kick": 6.1}, {"kick_eV": 13.66, "outcome": "the Hf turned back", "after_fs": 339, "steps_calculated": 229, "highest_rise_of_the_group's_centre_Å": 3.52, "drift_of_the_total_energy_%_of_the_kick": 4.3}, {"kick_eV": 14.41, "outcome": "the Hf turned back", "after_fs": 552, "steps_calculated": 442, "highest_rise_of_the_group's_centre_Å": 4.14, "drift_of_the_total_energy_%_of_the_kick": 6.4}, {"kick_eV": 15.2, "outcome": "HfBr₂(OH)₂ leaves", "after_fs": 748, "steps_calculated": 553, "highest_rise_of_the_group's_centre_Å": 5.39, "binding_that_remains_eV": 0.04, "spare_eV": 0.27, "drift_of_the_total_energy_%_of_the_kick": 8.1}, {"kick_eV": 16.92, "outcome": "HfBr₂(OH)₂ leaves", "after_fs": 659, "steps_calculated": 547, "highest_rise_of_the_group's_centre_Å": 6.41, "binding_that_remains_eV": 0.03, "spare_eV": 0.73, "drift_of_the_total_energy_%_of_the_kick": 8.1}, {"kick_eV": 18.83, "outcome": "HfBr₂(OH)₂ leaves", "after_fs": 538, "steps_calculated": 461, "highest_rise_of_the_group's_centre_Å": 7.09, "kinetic_energy_along_the_normal_eV": 2.2, "binding_that_remains_eV": 0.01, "spare_eV": 2.0, "drift_of_the_total_energy_%_of_the_kick": 5.8}, {"kick_eV": 22.15, "outcome": "HfBr₂(OH)₂ comes clear and probably leaves, though it doesn't count as leaving, since its energies here include a loose Br nearby", "kicked_atoms_that_tore_off_the_Hf": ["Br"], "after_fs": 440, "steps_calculated": 474, "highest_rise_of_the_group's_centre_Å": 7.18, "binding_that_remains_eV": 1.73, "spare_eV": -0.31, "drift_of_the_total_energy_%_of_the_kick": 7.2}, {"kick_eV": 23.37, "outcome": "HfBr₂(OH)₂ leaves, though its energies here include a loose Br nearby", "kicked_atoms_that_tore_off_the_Hf": ["Br"], "after_fs": 397, "steps_calculated": 447, "highest_rise_of_the_group's_centre_Å": 7.34, "binding_that_remains_eV": 1.62, "spare_eV": 0.6, "gained_by_changes_of_spin_state_eV": 0.03, "drift_of_the_total_energy_%_of_the_kick": 6.2}, {"kick_eV": 29.37, "outcome": "HfBrO(OH) leaves", "after_fs": 260, "steps_calculated": 278, "highest_rise_of_the_group's_centre_Å": 7.68, "kinetic_energy_along_the_normal_eV": 8.47, "binding_that_remains_eV": 0.17, "spare_eV": 7.99, "drift_of_the_total_energy_%_of_the_kick": 3.4}], "the_slowest_flight_that_left": {"about": "In r²SCAN, after the kick of 15.2 eV. The rise, the kinetic energy and the pull are along the normal, for the centre of mass of the kicked atoms with any ligands that hung on them, less any that have broken away. Their moment is that within the PAW spheres, which hold only part of it.", "columns": ["fs", "rise_Å", "kinetic_energy_eV", "the_cell's_potential_energy_eV", "pull_back_eV_per_Å", "moment_μB"], "rows": [[16.3, 0.53, 12.81, 2.02, 7.01, 0.0], [32.8, 1.01, 9.36, 4.62, 7.15, 0.0], [53.8, 1.51, 6.21, 7.27, 5.22, 0.0], [79.3, 2.0, 4.15, 8.69, 2.98, 0.0], [110.8, 2.51, 3.06, 9.11, 1.34, 0.0], [143.8, 3.0, 2.96, 8.24, 0.73, 0.0], [181.3, 3.52, 2.14, 8.12, 0.8, 0.0], [224.8, 4.01, 1.12, 10.38, 0.0], [308.29, 4.5, 0.13, 10.02, -0.32, 0.0], [542.96, 5.01, 0.28, 10.57, -1.12, 0.0]], "hardest_pull_eV_per_Å": 7.41, "at_a_rise_of_Å": 0.76, "as_HfBr₂(OH)₂_comes_clear": {"angle_from_the_normal_deg": 53, "kinetic_energy_of_its_sideways_motion_eV": 0.79, "kinetic_energy_of_its_rotation_and_vibration_eV": 2.44, "kinetic_energy_of_the_slab_eV": 2.1, "largest_move_of_an_atom_of_the_slab_Å": 1.77}}, "tests_of_the_method": {"The frozen removal energy in r²SCAN on a shifted 2×2 mesh": {"eV": 20.77, "difference_eV": 0.01, "difference_%": 0.0}}, "structure": {"about": "In Å, with atoms counted from 0.", "cell": [[11.045, 0.0, 0.0], [-0.301, 10.819, 0.0], [0.0, 0.0, 27.5]], "symbols": ["O", "O", "O", "Hf", "Hf", "O", "O", "O", "Hf", "O", "Hf", "Hf", "O", "O", "O", "O", "O", "Hf", "O", "Hf", "Hf", "O", "O", "O", "O", "O", "O", "Hf", "O", "O", "Hf", "O", "Hf", "Hf", "O", "Hf", "O", "O", "O", "Hf", "O", "H", "H", "O", "H", "H", "O", "H", "H", "O", "Hf", "O", "O", "O", "O", "O", "Hf", "Hf", "O", "O", "Hf", "O", "O", "Hf", "O", "O", "O", "O", "Hf", "O", "Hf", "O", "Hf", "O", "O", "O", "O", "Hf", "O", "Hf", "O", "Hf", "Hf", "O", "O", "O", "Hf", "O", "O", "O", "Hf", "O", "O", "Br", "H", "Br", "H", "H", "Br", "Br", "H"], "positions": [[4.261, 1.958, 4.916], [9.528, 8.735, 4.066], [10.165, 4.413, 4.75], [1.026, 4.792, 4.981], [-0.088, 9.996, 4.558], [4.146, 7.474, 2.655], [6.901, 8.256, 4.61], [1.971, 3.436, 3.627], [3.057, 7.979, 4.209], [5.046, 4.194, 6.951], [2.333, 1.742, 4.914], [5.618, 2.347, 6.356], [9.872, 0.572, 5.287], [7.57, 2.533, 5.751], [1.544, 9.102, 3.87], [0.983, 5.385, 6.872], [2.018, 6.307, 4.3], [8.725, 8.243, 5.782], [9.403, 6.454, 6.39], [8.717, 4.309, 6.109], [5.617, 9.168, 6.042], [10.53, 9.066, 6.431], [4.279, 2.08, 8.061], [5.564, 0.263, 6.567], [1.72, 0.124, 5.932], [3.958, 7.954, 6.117], [6.887, 7.56, 6.973], [8.797, 1.012, 6.78], [7.66, 9.826, 6.836], [9.74, 2.813, 7.216], [-0.152, 6.857, 7.828], [7.726, 4.499, 7.956], [0.732, 10.249, 7.7], [0.517, 3.438, 7.92], [1.548, 3.061, 6.13], [6.206, 5.764, 7.69], [1.466, 8.172, 7.661], [6.846, 1.814, 8.203], [5.192, 9.052, 8.168], [3.387, 7.977, 8.179], [6.962, 5.309, 5.578], [6.879, 6.044, 4.958], [6.892, 8.544, 3.691], [1.034, 0.885, 3.479], [0.503, 1.544, 3.021], [2.618, 3.776, 3.006], [4.565, 9.685, 4.312], [4.377, 10.627, 4.22], [3.936, 6.808, 2.0], [4.172, 6.154, 8.341], [4.037, 3.972, 8.823], [9.363, 8.092, 8.77], [9.969, 0.175, 8.257], [10.3, 5.084, 8.641], [5.811, 4.351, 9.598], [2.815, 10.222, 8.567], [5.182, 0.34, 8.655], [7.335, 8.7, 8.737], [0.982, 1.47, 8.319], [3.822, 2.822, 10.606], [7.429, 3.179, 9.572], [-0.033, 3.14, 10.078], [0.393, 6.923, 9.957], [4.45, 5.192, 12.935], [6.744, 6.862, 9.403], [0.451, 9.846, 9.722], [4.452, 0.218, 10.607], [6.678, 10.441, 9.539], [10.777, 1.059, 9.985], [8.305, 4.693, 10.796], [10.313, 5.108, 10.622], [8.842, 1.749, 10.232], [2.309, 10.162, 10.62], [2.064, 4.06, 9.184], [6.503, 1.882, 11.002], [7.879, 8.633, 10.862], [2.973, 8.164, 10.222], [10.047, 8.543, 10.669], [6.078, 6.182, 12.515], [7.466, 6.542, 11.215], [5.626, 3.448, 12.944], [7.911, 0.233, 11.145], [4.755, 1.78, 11.948], [1.662, 1.163, 10.914], [9.566, 10.462, 11.271], [0.954, 5.056, 11.703], [1.855, 3.232, 11.143], [9.478, 6.791, 11.612], [3.489, 5.373, 11.191], [0.917, 8.597, 11.952], [2.054, 6.746, 11.338], [2.998, 6.833, 13.16], [3.133, 3.209, 12.923], [4.211, 5.198, 15.502], [2.698, 3.002, 13.767], [2.954, 10.695, 13.36], [2.885, 7.233, 14.03], [0.892, 8.918, 12.866], [10.904, 2.543, 13.063], [6.828, 0.083, 13.501], [6.588, 3.528, 12.91]], "held_atoms": [0, 1, 2, 3, 4, 5, 6, 7, 8, 9, 10, 11, 12, 13, 14, 15, 16, 17, 18, 19, 20, 21, 22, 23, 24, 25, 26, 27, 28, 29, 30, 31, 32, 33, 34, 35, 36, 37, 38, 39, 40, 41, 42, 43, 44, 45, 46, 47, 48], "kicked_atoms": [82, 95], "direction_of_the_kick": [0, 0, 1], "moves_of_over_0.2_Å_by_the_end_of_the_trial_at_15.2_eV": {"O 59": [-0.11, 0.33, 0.77], "Hf 63": [-0.04, -0.38, -0.77], "O 69": [0.23, 0.05, -0.06], "Hf 70": [0.24, 0.18, 0.07], "O 71": [0.17, 0.12, -0.16], "Hf 72": [0.1, 0.14, -0.21], "O 74": [0.33, 0.17, 0.09], "O 76": [-0.1, 0.16, -0.11], "O 78": [0.05, -0.4, -0.31], "O 80": [0.91, 2.05, 6.16], "Hf 81": [0.0, 0.27, -0.13], "Hf 82": [2.25, 1.97, 6.7], "Hf 86": [-0.11, -0.21, 0.17], "O 88": [0.09, 0.26, -0.55], "O 89": [0.03, -0.16, 0.19], "O 91": [0.28, -0.12, -0.2], "O 92": [5.58, 0.37, 6.66], "Br 93": [-0.91, -1.04, -1.12], "H 94": [6.87, 0.18, 5.55], "Br 95": [3.78, 3.38, 2.47], "H 96": [0.4, -0.62, -0.11], "H 97": [-0.03, -0.4, 0.24], "Br 98": [0.64, 0.1, 0.56], "Br 99": [-0.7, 1.8, 6.73], "H 100": [0.62, 2.66, 6.19]}}, "run_times": ["r²SCAN relaxation in VASP (101 atoms): 466 s on 32 vCPUs (AMD EPYC).", "single point in VASP (r²SCAN), 10 runs (93 to 101 atoms): 329 to 1,727 s each on 32 vCPUs (AMD EPYC, Intel Xeon).", "single points of a free atom or molecule in VASP, in several spin states (r²SCAN), 7 runs (2 to 8 atoms): 137 to 988 s each on 16 vCPUs (AMD EPYC, Intel Xeon).", "a leg of a r²SCAN trajectory in VASP, 39 runs (101 atoms): 980 to 4,830 s each on 32 vCPUs (AMD EPYC, Intel Xeon).", "single points in VASP (r²SCAN, r²SCAN+rVV10, PBEsol, RPBE), 2 runs (99 to 101 atoms): 166 to 634 s each on 32 vCPUs (AMD EPYC, Intel Xeon).", "single points of a free atom or molecule in VASP, in several spin states (r²SCAN, r²SCAN+rVV10, PBEsol, RPBE) (2 atoms): 400 s on 16 vCPUs (AMD EPYC).", "r²SCAN single point in VASP, with Bader's charges by critic2 (101 atoms): 121 s on 32 vCPUs (AMD EPYC).", "single points in VASP (r²SCAN, HSE06), 2 runs (99 to 101 atoms): 905 to 2,613 s each on 32 vCPUs (AMD EPYC, Intel Xeon).", "single points of a free atom or molecule in VASP, in several spin states (r²SCAN, HSE06) (2 atoms): 335 s on 16 vCPUs (AMD EPYC)."]}